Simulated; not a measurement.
{"step": "Al(CH3)3* → Al(CH3)2* + CH3*", "covered_by": "(Cp)*, 3 in the cell, or 1.8 a nm²", "abbreviations": {"Cp": "cyclopentadienyl, C5H5"}, "face": "NiAl(110)", "about": "Part of a network of reactions for the thermal atomic layer deposition of NiAl on itself. The slab was cut from the crystal at rev-vdW-DF2's lattice (a = 2.881 Å), and is 6.2 Å thick, with its lowest 50% of atoms held and Al and Ni outermost. In rev-vdW-DF2 it had the lowest surface energy of 8 endings of 5 low-index faces that aren't polar, each in its smallest cell, at chemical potentials midway between those of the film's equilibria with its two neighbouring solids. In rev-vdW-DF2's tests of this slab with Cl, CO and an adatom, a finer k-mesh than the energies' moved an energy of adsorption by up to 0.02 eV (1.2%), a wider cell (where the site was the same) by 0.01 eV (1.1%), and more held layers by 0.04 eV (2.9%), where the percentages are of those energies' mean size.", "method": "Plane-wave PAW DFT in our DFT code. rev-vdW-DF2 made the structures and vibrations, from starts that learned potentials proposed, and r²SCAN+rVV10, optB88-vdW and RPBE are single points on those structures. optB88-vdW is close kin to rev-vdW-DF2, so their agreement shows little. RPBE has no dispersion, so it binds large fragments too weakly, to the slab and to each other. A star marks what is adsorbed. Energies are electronic, with no zero-point energy unless they say so. PET-MAD ran with D3 dispersion. The slab is Al56Ni56, with its lowest 56 atoms held, in a cell of 1.64 nm² by 22.5 Å, with a dipole correction. Its k-mesh is 2×2 shifted for structures and 3×3 for energies, which are extrapolated from a Gaussian smearing of 0.2 eV. Each energy had a search for lower electronic states. rev-vdW-DF2's also tested for a magnet, and the other methods have spin only where it found one. In a bond or a structure the slab's atoms are marked (s) and the layer's (l), and z is from the slab's highest atom under the layer alone. Atoms count as bonded within 1.22 times the sum of their covalent radii plus 0.1 Å, and hollows of different stacking aren't told apart. Wavenumbers are with the slab held still, so by the reduced mass the stretch of a bond to one of its atoms is too low, by up to about half where that atom is much the lighter. The layer is held still too, so the stretch of a heavy atom's bond to one of its light atoms can be several times too low. The layer's copies are spectators, and whatever the equation names is added to them. Every structure has that same count, which stay whole on the slab but are arranged anew, and its energy is taken against the layer alone, as its own search arranged it, which needn't be the lowest way. What is added can squeeze the spectators into the rest of a small cell, which can cost more than on a wide face at this coverage. Only a metal atom that is added, bare or in a complex, may bond to spectators, and not if one of its ligands is their like. Any other bond to one counts as another species, and so as another step. Whether such a layer would form, or last at a process's temperature, isn't tested here. Each reactant and product is at its lowest found, in a cell of its own with the whole layer. But Al(CH3)3* was sought by landing the free molecule, so a lower form may lie behind a barrier. A path may pass through such a form, and the values still count from the given one.", "the_layer_alone_in_rev-vdW-DF2": {"copies_by_their_bonds": {"C to 1 Al; C to 1 Al and 1 Ni (×2); C to 1 Ni (×2)": 2, "C to 1 Al (×2); C to 1 Ni": 1}}, "search": "The learned potential PET-MAD began 18 scans and 40 guesses with the bonds half made, tried tops in 64 further arrangements of the spectators, and refined the lowest. DFT tried 3 of its lowest paths, and a lower one may exist. Moves between sites, of the spectators too, are taken to be faster than the step.", "known_errors": ["Against 15 barriers of small molecules on Ru, Rh, Ir and NiAl, derived from measurements (three are those of functionals that match molecular beams, one of them RPBE), the mean absolute error was 0.41 eV (46% of the mean size) in rev-vdW-DF2, 0.50 (55%) in r²SCAN+rVV10, 0.35 (39%) in optB88-vdW and 0.16 (18%) in RPBE. On average rev-vdW-DF2 put the 7 from the gas 0.56 eV (77%) too low, the 5 splittings on the surface 0.29 eV (31%) too low and the 3 recombinations 0.28 eV (22%) too high. In rev-vdW-DF2, 29 differences between them of over 0.2 eV (0.87 on average) were 58% off, and 86% had the right sign. So rev-vdW-DF2 missed our pass mark (0.2 eV and 25%, with differences under 50% off and 85% right in sign). RPBE met it. Trends between faces are barely tested. No measured case had a halogen, a precursor or a large ligand, or was on Mo or a silicide.", "In all 26 whole reactions that were checked against tabulated enthalpies (of metal halides, carbonyls and RuO₄), all four methods put the way from the gaseous precursor to the film too far uphill, by a mean 1.6 to 1.9 eV a molecule (47% to 57% of the mean size). Their spread doesn't show this error, and how it's shared among the steps is unknown.", "That check is of clean faces. Among spectators only two values were checked, water's binding among O on Ru and CO's barrier to burning among O on Rh (with 0.44 of a layer, against the measured 0.5), and the mean absolute error was 0.18 eV (20% of the mean size) in rev-vdW-DF2, 0.33 (37%) in r²SCAN+rVV10, 0.18 (21%) in optB88-vdW and 0.27 (30%) in RPBE. These are too few for a pass.", "A lower arrangement may exist. A fragment that is no step's reactant has seldom had such a start.", "Of 161 random states and tops on covered faces, a search twice as long from another seed found one lower by over 0.1 eV for 29 (18%), by 1.12 eV at most, and only a higher one for 25. It found one for 1 of the 2 that had none.", "In 14 random cases with no spin in the narrower cells, VASP's r²SCAN+rVV10 gave the saddles' heights over their two ends within 0.008 eV of this program's on average (1.0% of their mean size), and 0.04 eV at worst."], "outcome": "The top is a saddle that was converged on DFT's forces, with a negative curvature along its mode. DFT relaxations from its two sides gave the structures before and after it. Those could stop at 0.05 eV/Å, so either may be a shelf and no true minimum.", "top_above_the_reactants_eV": {"covered": {"rev-vdW-DF2": 0.23, "r²SCAN+rVV10": -0.02, "optB88-vdW": 0.47, "RPBE": 0.57, "range": "0.59 eV, 183% of their mean size (0.49 eV without RPBE)"}, "clean": {"rev-vdW-DF2": 0.13, "r²SCAN+rVV10": 0.06, "optB88-vdW": 0.21, "RPBE": 0.19}}, "top_above_the_free_molecule_eV": {"covered": {"rev-vdW-DF2": -0.66, "r²SCAN+rVV10": -0.85, "optB88-vdW": -0.66, "RPBE": 0.47, "range": "1.32 eV, 200% of their mean size (0.19 eV without RPBE)", "signs": "differ, but only by RPBE's"}, "clean": {"rev-vdW-DF2": -0.78, "r²SCAN+rVV10": -1.02, "optB88-vdW": -0.73, "RPBE": 0.24}}, "rise_of_the_top_from_the_clean_face_eV": {"rev-vdW-DF2": 0.12, "r²SCAN+rVV10": 0.17, "optB88-vdW": 0.07, "RPBE": 0.23, "range": "0.16 eV, 108% of their mean size (0.10 eV without RPBE)", "signs": "agree"}, "entrance": "PET-MAD pressed the molecule through the layer onto the slab and lifted it off in several ways, and DFT relaxed only the highest point of the lowest one or two, with the height of its centre held and springs that keep its bonds from stretching far, which can raise it. A point whose layer then moved by over 0.8 Å is passed over, so the easiest way in may be lower. It lay 3.8 Å from the slab, and at -0.21 eV against the free molecule in rev-vdW-DF2. So no clear barrier over the gas was seen, but the potential may hide one further in. The layer moved by up to 0.4 Å in that relaxation, so a point further in may lie higher.", "rates": {"about": "By transition-state theory, at kT/h over the highest in free energy of the top and the two sides, with no tunnelling, diffusion or count of equivalent paths. Where two fragments meet, a constant is per site, and is to be multiplied by both coverages. The adsorbate's atoms vibrate harmonically on a rigid slab, with imaginary modes and those under 50 cm⁻¹ raised to that, which understates the entropy of what is loosely bound. They leave out the layer's own vibrations and the entropy of its arrangements. The products apart have no energy here, so no rise to them is counted.", "°C": [200, 300, 400], "forward": {"rev-vdW-DF2_zero_point_change_to_the_top_eV": -0.02, "rev-vdW-DF2_prefactor_over_the_top_at_300_°C_per_s": "1.9e+12", "log10_rate_constant_per_s": {"rev-vdW-DF2": [10.1, 10.5, 10.7], "r²SCAN+rVV10": [12.7, 12.6, 12.6], "optB88-vdW": [7.5, 8.4, 9.0], "RPBE": [6.4, 7.5, 8.2], "range": [6.3, 5.1, 4.4], "range_without_RPBE": [5.2, 4.2, 3.6]}}, "from_the_gas": {"about": "Of an ideal gas that is trapped at every collision, and then either leaves or takes this step, on 15 sites a nm². It assumes a free way to where the path begins, which may be a ready hole in the layer, so the real chance may be orders of magnitude lower.", "collisions_per_site_and_s_at_10_Pa": [9500.0, 8600.0, 8000.0], "log10_chance_per_collision_if_the_way_in_is_free": {"rev-vdW-DF2": [0.0, -0.1, -0.4], "r²SCAN+rVV10": [0.0, 0.0, 0.0], "optB88-vdW": [0.0, -0.1, -0.5], "RPBE": [-10.5, -9.5, -8.7], "range": [10.5, 9.5, 8.7], "range_without_RPBE": [0.0, 0.1, 0.5]}}}, "in_rev-vdW-DF2": {"apart": {"Al(CH3)3*": "Al to 1 Al and 1 Ni"}, "along_the_path": {"before": {"eV_against_the_top_on_the_structures_mesh": -0.17, "parting_Al1–C2_Å": 2.27, "bonded": "Al to 2 Al and 2 Ni; C to 1 Ni"}, "top": {"eV_against_the_top_on_the_structures_mesh": 0.0, "parting_Al1–C2_Å": 3.13, "bonded": "Al to 2 Al and 2 Ni; C to 1 Al and 1 Ni"}, "after": {"eV_against_the_top_on_the_structures_mesh": -0.06, "parting_Al1–C2_Å": 3.65, "bonded": "Al to 2 Al and 2 Ni; C to 1 Al and 1 Ni"}}, "at_the_top": {"bonds_to_the_slab_Å": {"Al1–Ni(s)": [2.38, 2.79], "Al1–Al(s)": [2.96, 2.99], "C2–Ni(s)": [2.13], "C2–Al(s)": [2.39]}, "own_bonds_Å": {"Al1–C6": 2.0, "Al1–C10": 2.0}, "bader_charge_e": -0.02, "bader_charges_e": {"Al1": 1.96, "C2": -0.47, "C6": -0.7, "C10": -0.69}, "work_function_eV": {"the_layer_alone": 3.85, "with_it": 3.89}, "wavenumbers_cm-1": "81i 51 73 88 97 135 139 149 175 185 237 266 329 481 539 546 579 615 624 659 714 1157 1169 1172 1360 1379 1386 1387 1394 1402 2812 2875 2893 2900 2910 2957 2967 2982 2990", "to_the_nearest_spectators_Å": ["C10–H(l) 2.61", "H5–H(l) 2.72", "Al1–H(l) 3.36"], "structure_Å": "Al1 0.00 0.00 2.00; C2 -2.78 -1.41 1.76; H3 -3.44 -2.30 1.88; H4 -1.93 -1.60 2.43; H5 -3.32 -0.56 2.23; C6 -1.05 1.26 3.14; H7 -1.92 1.75 2.67; H8 -0.38 2.08 3.46; H9 -1.40 0.74 4.05; C10 1.01 -1.20 3.24; H11 1.72 -0.54 3.77; H12 0.37 -1.66 4.01; H13 1.62 -2.00 2.77; Al(s) -1.53 1.41 -0.11; Al(s) 0.87 -1.93 -0.12; Ni(s) 0.77 0.50 -0.20; Ni(s) -1.58 -1.16 0.02; Al(s) -3.85 -0.26 -0.05; H(l) -0.22 -3.30 2.31; H(l) -5.99 -1.00 2.52; H(l) 2.04 2.64 2.39"}}, "notes": ["Some of the clean face's values are from a cell of another width."], "run_times": ["a search for a fragment's layers with the learned potential PET-MAD (212 atoms): 7,617 s on 16 vCPUs (AMD EPYC).", "anneals by molecular dynamics, and relaxations with a learned potential, and not DFT (142 atoms): 102 s on one shared H100.", "relaxations with a learned potential, and not DFT (142 atoms): 1 s on one shared H100.", "rev-vdW-DF2 relaxation of a slab in our DFT code, 4 runs (142 atoms): 175 to 411 s each on 16 vCPUs (AMD EPYC).", "rev-vdW-DF2 single point on a slab in our DFT code, with a search for lower electronic states, 4 runs (142 to 155 atoms): 78 to 1,049 s each on 16 vCPUs (AMD EPYC, Intel Xeon).", "a search for a fragment's poses with the learned potential PET-MAD (125 atoms): 1,481 s on 16 vCPUs (Intel Xeon).", "a search for a step's saddles with the learned potential PET-MAD, 2 runs (125 to 155 atoms): 1,194 to 2,063 s each on 16 vCPUs (AMD EPYC, Intel Xeon).", "a search for a fragment's poses among spectators with the learned potential PET-MAD (155 atoms): 2,047 s on 16 vCPUs (Intel Xeon).", "rev-vdW-DF2 search for a saddle and its ends in our DFT code, with the learned potential PET-MAD choosing the steps (155 atoms): 2,581 s on 16 vCPUs (Intel Xeon).", "r²SCAN+rVV10 single point on a slab in our DFT code, with a search for lower electronic states, 2 runs (142 to 155 atoms): 236 to 282 s each on 16 vCPUs (AMD EPYC).", "optB88-vdW single point on a slab in our DFT code, with a search for lower electronic states, 2 runs (142 to 155 atoms): 82 to 157 s each on 16 vCPUs (Intel Xeon).", "RPBE single point on a slab in our DFT code, with a search for lower electronic states, 2 runs (142 to 155 atoms): 75 to 84 s each on 16 vCPUs (AMD EPYC, Intel Xeon).", "rev-vdW-DF2 force constants of an adsorbate by finite differences in our DFT code, 3 runs (155 atoms): 742 to 1,936 s each on 16 vCPUs (AMD EPYC, Intel Xeon)."]}